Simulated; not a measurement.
{"formula": "K5LiAs2", "space_group": "P6_3/mmc", "property": "refractive index and optical absorption", "method": {"name": "r²SCAN+rVV10 by independent particles, moved to HSE06's gap, without excitons, local fields, phonons or spin–orbit coupling", "program": "dft", "known_error": "In our tests on 54 crystals with direct gaps over 1.2 eV, it missed the refractive index measured below the gap by 3% on average, while Abbe numbers were about a quarter too high, and absorption near the edge was often only half the measured."}, "caution": "Some of these results are doubtful; see the notes after them.", "structure": {"cell": {"a": 5.742, "c": 19.141}, "sites": [["K", "2c", "1/3", "2/3", 0.25], ["K", "4e", 0, 0, 0.1326], ["K", "4f", "1/3", "2/3", 0.0511], ["Li", "2d", "1/3", "2/3", 0.75], ["As", "4f", "1/3", "2/3", 0.624]], "relaxed_in": "r²SCAN+rVV10", "starting_structure": "a calculated one from the Alexandria database"}, "values": {"refractive_index_at_long_wavelengths": 2.45, "electronic_permittivity": 5.98, "refractive_index_at_589_nm": 2.85, "refractive_index_at_589_nm_by_polarisation": {"across c": 2.72, "along c": 3.1}, "birefringence_at_long_wavelengths": 0.148, "birefringence_at_589_nm": 0.383, "abbe_number": null, "onset_of_direct_absorption_at_1_per_μm_eV": 1.19, "onset_above_band_gap_eV": 0.35, "onset_of_direct_absorption_at_10_per_μm_eV": 2.15, "direct_absorption_at_589_nm_per_μm": 9.6, "efficiency_of_an_ideal_solar_cell_0.5_μm_thick_by_direct_absorption_percent": 20.7}, "ground_state": {"method": "r²SCAN+rVV10", "program": "dft", "energy_above_hull_meV_per_atom": 10, "magnetic_order": "none"}, "notes_on_the_results": {"notes": ["Every transition is moved up by 0.21 eV, which makes the least direct gap 0.91 eV, as in HSE06. The band gap in HSE06 is 0.84 eV, and without phonons nothing is absorbed between the two.", "The transition across r²SCAN+rVV10's least direct gap, at Γ, is forbidden or nearly so: its Kane energy 2|p|²/m is under 0.01 eV. The first transition at that point whose mean Kane energy is 1 eV or more lies 0.27 eV higher.", "The polarisations' onsets lie close together: their spread, from where one reaches 1 per μm to where all do, is 0.03 eV.", "Up to 8 eV, the mean ε₂, smoothed by 0.1 eV, has peaks of 7.9 at 2.6 eV, 6.3 at 3.7 eV and 5.3 at 4.7 eV.", "Light of 589 nm lies above the direct gap, so the index there is the real part of a complex one, which we haven't tested and which can change fast with the wavelength. The mean index rises by 0.3562 from 656 to 486 nm, for an Abbe number of 5.2, which doesn't count, since the crystal absorbs at or near those wavelengths.", "Sunlight (AM1.5G) offers 52.5 mA/cm² above the band gap of 0.84 eV, of which a film 500 nm thick on a mirror, with no reflection at its front, absorbs 41.0 by direct transitions. With only the radiative loss of a perfect absorber with that gap, a film's efficiency would be 20.7%.", "The onsets share the error of HSE06's gap. In our tests on 27 semiconductors to which it gave under 1 eV, HSE06 missed the measured gap by 0.2 eV on average.", "The remaining notes are on the crystal's structure and ground state.", "At its size, the gap in r²SCAN+rVV10 is typically 20 to 40% too narrow, by our tests, and can be under half the real one."]}, "run_times": {"this_property": ["HSE06 single point with band energies (16 atoms, 50 k-points, bands at 4 k-points): 53 s on 32 vCPUs (Intel Xeon).", "r²SCAN+rVV10 single point with independent-particle optics (16 atoms, 72 k-points, 172 bands, k·p interpolation between the k-points): 3.1 min on 4 vCPUs (Intel Xeon).", "r²SCAN+rVV10 single point with independent-particle optics (16 atoms, 72 k-points, 1 k-point for the optics, 27 empty bands): 89 s on 4 vCPUs (Intel Xeon).", "Together these used 47 vCPU-minutes."]}}